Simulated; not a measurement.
{"formula": "K2LiVBr6", "space_group": "C2/m", "property": "orbital make-up of the electronic states", "method": {"name": "r²SCAN+U+rVV10 (U = 1 eV on V), with Löwdin's projections of the states", "program": "our DFT code", "known_error": "In our tests on eleven compounds of Cr to Ni, VASP's U, which acts on other orbitals than our DFT code's, gave the d states 1 to 9 points more of the valence edge, in one made the lowest empty state another band's, and moved the d states' centre up by up to 0.4 eV and the anion's p down by up to 0.6 in the five where those were compared, while another choice of orbitals often changes a share by 10 to 60% of itself."}, "notes": ["Our DFT code projects the states on free atoms' orbitals, made orthogonal by Löwdin's method, and our own script averages over energy, so counts and shares are approximate.", "A shell's centre is the mean energy of the middle 80% of its filled states, over all its element's atoms, and its marks are the means around their 10% and 90% points. Its count includes its share of the bonds, so a formally empty shell has one too.", "Energies are from the valence-band top, and states are counted down to −17 eV. A shell may have gaps between its marks, so its centre is a mean and needn't be a level. Weight in a distant band can pull a mark far out, and the centre too.", "The U lowers the filled states of the shell that it acts on and raises the empty ones, so these figures depend on its size.", "The shares of the highest filled and the lowest empty state are means over any states that are degenerate with them. Those within 0.3 eV can differ, since a flatter band nearby can outweigh that state.", "The rest of the states lies in shells that aren't named, such as most elements' outer s, or in no orbital, as between the atoms. Most metals' empty p shells aren't projected on, so their neighbours' counts and shares take in part of that weight.", "These states are calculated without spin–orbit coupling, which would split Br 4p.", "The remaining notes are on the crystal's structure and ground state.", "In our tests on five chlorides and bromides, the gap in r²SCAN with a U was up to 1.5 eV too narrow.", "r²SCAN+U+rVV10 can choose the wrong magnetic order, or give one to a crystal that really has none.", "With a U, an order of the d orbitals can distort a crystal far more than it really does."], "caution": "The crystal's structure or ground state is in some doubt; see the notes after the results.", "structure": {"cell": {"a": 12.354, "b": 7.257, "c": 6.465, "beta": 100.97}, "sites": [["K", "4i", 0.3319, 0, 0.2686], ["Li", "2a", 0, 0, 0], ["V", "2c", 0, 0, 0.5], ["Br", "4i", 0.1684, 0, 0.8029], ["Br", "8j", 0.0854, 0.2453, 0.3004]], "relaxed_in": "r²SCAN+U+rVV10 (U = 1 eV on V)", "starting_structure": "a calculated one, made by putting other elements into a structure from the Materials Project or the Crystallography Open Database and relaxing it with the learned potential PET-OMat"}, "values": {"filled_shells": {"K 3p": {"electrons_per_atom": 6.0, "centre_eV": -12.48, "lower_mark_eV": -12.5, "upper_mark_eV": -12.4}, "V 3d": {"electrons_per_atom": 3.5, "centre_eV": -1.59, "lower_mark_eV": -3.6, "upper_mark_eV": -0.1}, "Br 4p": {"electrons_per_atom": 5.6, "centre_eV": -1.73, "lower_mark_eV": -3.1, "upper_mark_eV": -0.5}}, "shares_within_0.3_eV_of_the_valence_band_top_percent": {"V 3d": 56, "Br 4p": 43, "the rest": 2}, "shares_within_0.3_eV_of_the_conduction_band_bottom_percent": {"V 3d": 86, "Br 4p": 13, "the rest": 1}, "shares_of_the_highest_filled_state_percent": {"V 3d": 51, "Br 4p": 48, "the rest": 1}, "shares_of_the_lowest_empty_state_percent": {"V 3d": 88, "Br 4p": 11, "the rest": 1}}, "ground_state": {"method": "r²SCAN+U+rVV10", "program": "our DFT code", "energy_above_hull_meV_per_atom": 0, "magnetic_order": "antiferromagnetic"}, "notes_on_the_results": {"notes": ["The highest energy at which K 3p holds most of the states is −12.38 eV, and the next band begins 8.30 eV above that.", "The remaining notes are on the crystal's structure and ground state.", "The crystal's relaxation began in space group P-3m1 with 10 atoms in the primitive cell, and didn't keep that symmetry.", "The electrons with a U may settle in several states, and this is the lowest that a search found in this cell."]}, "run_times": {"this_property": ["Our DFT code, r²SCAN+U+rVV10 single point with density of states (20 atoms, 48 k-points, 405-point k-mesh for the density of states, spin-polarised): 2.4 min on 16 vCPUs (Intel Xeon)."]}}